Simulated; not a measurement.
{"material": "CuPd(110) on N-ended Ta₂N(−12−11) (ε-Fe₂N structure)", "family": "metal films on ceramics with which they would react", "design": {"metal": "CuPd(110)", "substrate": "Ta2N(-12-11):N"}, "interface": "CuPd(110) on N-ended Ta₂N(−12−11) (ε-Fe₂N structure)", "metal_structure": "caesium chloride", "model": "A clean film on a clean face, at 0 K. It is strained to a common cell with at least six of its atoms to a layer, and never to a smaller one or a multiple of that, even where the two lattices match, so it usually meets the face at many different sites. The work of adhesion is the work to part them, or twice the metal's surface energy if that is less. The contact angle follows from it by the Young–Dupré equation.", "method": "r²SCAN+rVV10 with PAW at 450 eV, in the DFT code. The learned potential PET-MAD searched for the face's reconstruction and the film's placing, and DFT relaxed the lowest that it found, with the ceramic's lower half held and the film's outer layers rigid. There is no dipole correction. Each material's crystal and surface energy, and an insulator's band edges, were calculated once beforehand, and aren't among this design's timed runs.", "check_against_measurements": {"summary": "This method failed its check. On 45 pairs that would react, changes in the work of adhesion were 1.3 J/m² from those of liquid drops, mostly read at second hand, where 0.45 was allowed and predicting none gives 0.94. Under half of the large changes had the right sign. The drops' works were divided by 0.78, for temperature. A real drop lies on the products of its reaction, while this film lies on the unreacted crystal. The angle was not scored, and the height and any barrier are unchecked.", "properties": {}}, "warnings": ["This face's ending names its highest atoms, or an ionic crystal's highest cation, which needn't make up its whole outer plane.", "The film is perfectly ordered, and none of its elements is let gather at a face. Its contact angle is only formal."], "work_of_adhesion_J_per_m2": 3.3, "work_to_part_J_per_m2": 3.3, "work_to_part_before_sides_relax_J_per_m2": 3.84, "work_to_part_by_PET_MAD_J_per_m2": 2.94, "given_back_as_sides_relax_J_per_m2": {"film": 0.14, "ceramic": 0.4}, "contact_angle_degrees": 46, "metal_surface_energy_J_per_m2": 1.95, "ceramic_surface_energy_mean_of_both_faces_J_per_m2": 2.78, "first_layer_above_highest_ceramic_atom_angstrom": 1.43, "first_layer_to_nearest_ceramic_atom": {"Cu–Ta": {"least_angstrom": 2.6, "mean_angstrom": 2.76, "film_atoms": 8, "film_atoms_near_the_least": 7, "near_means_within_angstrom": 0.35}, "Cu–N": {"least_angstrom": 1.92, "mean_angstrom": 2.66, "film_atoms": 8, "film_atoms_near_the_least": 2, "near_means_within_angstrom": 0.35}, "Pd–Ta": {"least_angstrom": 2.49, "mean_angstrom": 2.64, "film_atoms": 8, "film_atoms_near_the_least": 8, "near_means_within_angstrom": 0.35}, "Pd–N": {"least_angstrom": 2.16, "mean_angstrom": 2.86, "film_atoms": 8, "film_atoms_near_the_least": 2, "near_means_within_angstrom": 0.35}}, "in_the_top_angstrom_of_a_cell_of_the_bare_face": "3 N and 2 Ta", "area_angstrom2": 102.1, "film_principal_strains": [0.0388, -0.0123], "angle_as_laid_between_film_shortest_in_plane_bond_and_face_shortest_repeat_degrees": 9.6, "k_mesh": [4, 2, 1], "crystals": ["Ta₂N is indexed in P-31m, with a = 5.279 Å, c = 4.921 Å, as DFT relaxed it. It started from the Materials Project's entry mp-1079438, which PET-MAD relaxed first.", "CuPd is indexed in Pm-3m, with a = 2.966 Å, as DFT relaxed it. It started from the Crystallography Open Database's entry 9008813, which PET-MAD relaxed first."], "structure_relaxed_by_PET_MAD": {"cell_angstrom": [[7.217, 0.0, 0.0], [2.849, 14.149, 0.0], [0.0, 0.0, 26.987]], "elements": ["Ta", "Ta", "Ta", "Ta", "Ta", "Ta", "N", "N", "N", "N", "Ta", "Ta", "Ta", "Ta", "Ta", "Ta", "N", "N", "Ta", "Ta", "Ta", "Ta", "Ta", "Ta", "N", "N", "N", "N", "Ta", "Ta", "Ta", "Ta", "Ta", "Ta", "N", "N", "Ta", "Ta", "Ta", "Ta", "Ta", "Ta", "N", "N", "N", "N", "Ta", "Ta", "Ta", "Ta", "Ta", "Ta", "N", "N", "Ta", "Ta", "Ta", "Ta", "Ta", "Ta", "N", "N", "N", "N", "Ta", "Ta", "Ta", "Ta", "Ta", "Ta", "N", "N", "Pd", "Pd", "Pd", "Pd", "Pd", "Pd", "Pd", "Pd", "Cu", "Cu", "Cu", "Cu", "Cu", "Cu", "Cu", "Cu", "Pd", "Pd", "Pd", "Pd", "Pd", "Pd", "Pd", "Pd", "Cu", "Cu", "Cu", "Cu", "Cu", "Cu", "Cu", "Cu", "Pd", "Pd", "Pd", "Pd", "Pd", "Pd", "Pd", "Pd", "Cu", "Cu", "Cu", "Cu", "Cu", "Cu", "Cu", "Cu", "Pd", "Pd", "Pd", "Pd", "Pd", "Pd", "Pd", "Pd", "Cu", "Cu", "Cu", "Cu", "Cu", "Cu", "Cu", "Cu"], "positions_angstrom": [[1.958, 1.602, 5.676], [3.382, 8.676, 5.676], [7.266, 3.865, 5.649], [8.69, 10.94, 5.649], [5.224, 6.359, 5.649], [6.648, 13.434, 5.649], [7.007, 1.796, 5.5], [8.431, 8.871, 5.5], [3.145, 6.513, 5.501], [4.569, 13.588, 5.501], [2.906, 4.387, 5.88], [4.33, 11.462, 5.88], [4.875, 1.981, 5.88], [6.3, 9.056, 5.88], [8.278, 6.776, 5.95], [9.702, 13.851, 5.95], [6.759, 5.533, 6.813], [8.183, 12.608, 6.813], [5.252, 4.3, 7.81], [6.677, 11.374, 7.81], [7.16, 1.908, 7.843], [8.584, 8.983, 7.843], [3.284, 6.642, 7.844], [4.708, 13.716, 7.844], [3.113, 4.486, 7.971], [4.538, 11.561, 7.971], [5.013, 2.166, 7.97], [6.437, 9.24, 7.97], [4.836, 0.018, 8.198], [6.26, 7.093, 8.198], [0.973, 4.736, 8.197], [2.398, 11.811, 8.197], [2.894, 2.368, 8.208], [4.318, 9.442, 8.208], [1.424, 1.166, 9.18], [2.849, 8.241, 9.18], [8.577, 7.017, 10.166], [10.001, 14.099, 10.168], [3.3, 4.654, 10.182], [4.757, 11.754, 10.186], [5.219, 2.336, 10.189], [6.668, 9.402, 10.183], [5.039, 0.195, 10.398], [6.445, 7.263, 10.368], [1.16, 4.888, 10.386], [2.616, 11.973, 10.373], [0.931, 2.76, 10.483], [2.371, 9.847, 10.477], [2.907, 0.37, 10.479], [4.312, 7.467, 10.491], [6.232, 5.119, 10.633], [7.691, 12.202, 10.626], [4.725, 3.906, 11.625], [6.188, 10.958, 11.584], [3.236, 2.671, 12.575], [4.687, 9.745, 12.49], [5.195, 0.373, 12.609], [6.531, 7.436, 12.542], [1.321, 4.971, 12.573], [2.85, 12.073, 12.552], [1.121, 2.829, 12.588], [2.584, 9.961, 12.636], [3.074, 0.563, 12.571], [4.412, 7.66, 12.668], [4.194, 5.589, 12.841], [5.799, 12.62, 12.903], [6.272, 3.064, 12.86], [7.74, 10.23, 12.869], [1.009, 0.745, 12.89], [2.303, 7.878, 12.816], [8.067, 6.64, 13.559], [9.593, 13.694, 13.642], [7.08, 3.546, 15.258], [4.219, -0.157, 15.178], [7.045, 8.874, 15.04], [4.738, 5.078, 15.228], [2.053, 1.631, 15.255], [9.44, 12.197, 15.23], [4.707, 10.605, 14.972], [2.344, 6.736, 15.228], [6.984, 6.21, 15.121], [4.576, 2.489, 14.964], [7.053, 11.457, 15.078], [4.687, 7.846, 15.097], [2.393, 4.146, 14.963], [6.678, 0.92, 15.122], [4.642, 13.166, 15.183], [9.559, 9.526, 15.156], [8.218, 5.165, 17.248], [5.596, 1.643, 17.267], [8.289, 10.482, 17.227], [5.824, 6.937, 17.268], [3.316, 3.366, 17.24], [0.691, -0.149, 17.281], [5.918, 12.226, 17.279], [3.458, 8.648, 17.259], [5.775, 4.271, 17.369], [3.166, 0.704, 17.341], [5.845, 9.596, 17.215], [3.442, 6.0, 17.328], [8.064, 2.482, 17.339], [8.326, 13.141, 17.316], [3.525, 11.289, 17.25], [8.226, 7.842, 17.206], [6.899, 3.395, 19.39], [4.382, -0.142, 19.39], [7.065, 8.701, 19.39], [4.549, 5.164, 19.39], [2.032, 1.626, 19.39], [9.581, 12.238, 19.39], [4.715, 10.47, 19.39], [2.198, 6.932, 19.39], [6.982, 6.048, 19.39], [4.466, 2.511, 19.39], [7.148, 11.354, 19.39], [4.632, 7.817, 19.39], [2.115, 4.279, 19.39], [6.816, 0.742, 19.39], [4.798, 13.123, 19.39], [9.498, 9.585, 19.39], [8.157, 5.164, 21.487], [5.641, 1.626, 21.487], [8.323, 10.47, 21.487], [5.807, 6.932, 21.487], [3.29, 3.395, 21.487], [0.774, -0.142, 21.487], [5.973, 12.238, 21.487], [3.457, 8.701, 21.487], [5.724, 4.279, 21.487], [3.207, 0.742, 21.487], [5.89, 9.585, 21.487], [3.374, 6.048, 21.487], [8.074, 2.511, 21.487], [8.406, 13.123, 21.487], [3.54, 11.354, 21.487], [8.24, 7.817, 21.487]]}, "structure_relaxed_by_DFT": {"cell_angstrom": [[7.217, 0.0, 0.0], [2.849, 14.149, 0.0], [0.0, 0.0, 26.987]], "elements": ["Ta", "Ta", "Ta", "Ta", "Ta", "Ta", "N", "N", "N", "N", "Ta", "Ta", "Ta", "Ta", "Ta", "Ta", "N", "N", "Ta", "Ta", "Ta", "Ta", "Ta", "Ta", "N", "N", "N", "N", "Ta", "Ta", "Ta", "Ta", "Ta", "Ta", "N", "N", "Ta", "Ta", "Ta", "Ta", "Ta", "Ta", "N", "N", "N", "N", "Ta", "Ta", "Ta", "Ta", "Ta", "Ta", "N", "N", "Ta", "Ta", "Ta", "Ta", "Ta", "Ta", "N", "N", "N", "N", "Ta", "Ta", "Ta", "Ta", "Ta", "Ta", "N", "N", "Pd", "Pd", "Pd", "Pd", "Pd", "Pd", "Pd", "Pd", "Cu", "Cu", "Cu", "Cu", "Cu", "Cu", "Cu", "Cu", "Pd", "Pd", "Pd", "Pd", "Pd", "Pd", "Pd", "Pd", "Cu", "Cu", "Cu", "Cu", "Cu", "Cu", "Cu", "Cu", "Pd", "Pd", "Pd", "Pd", "Pd", "Pd", "Pd", "Pd", "Cu", "Cu", "Cu", "Cu", "Cu", "Cu", "Cu", "Cu", "Pd", "Pd", "Pd", "Pd", "Pd", "Pd", "Pd", "Pd", "Cu", "Cu", "Cu", "Cu", "Cu", "Cu", "Cu", "Cu"], "positions_angstrom": [[1.958, 1.602, 5.676], [3.382, 8.676, 5.676], [7.266, 3.865, 5.649], [8.69, 10.94, 5.649], [5.224, 6.359, 5.649], [6.648, 13.434, 5.649], [7.007, 1.796, 5.5], [8.431, 8.871, 5.5], [3.145, 6.513, 5.501], [4.569, 13.588, 5.501], [2.906, 4.387, 5.88], [4.33, 11.462, 5.88], [4.875, 1.981, 5.88], [6.3, 9.056, 5.88], [8.278, 6.776, 5.95], [9.702, 13.851, 5.95], [6.759, 5.533, 6.813], [8.183, 12.608, 6.813], [5.252, 4.3, 7.81], [6.677, 11.374, 7.81], [7.16, 1.908, 7.843], [8.584, 8.983, 7.843], [3.284, 6.642, 7.844], [4.708, 13.716, 7.844], [3.113, 4.486, 7.971], [4.538, 11.561, 7.971], [5.013, 2.166, 7.97], [6.437, 9.24, 7.97], [4.836, 0.018, 8.198], [6.26, 7.093, 8.198], [0.973, 4.736, 8.197], [2.398, 11.811, 8.197], [2.894, 2.368, 8.208], [4.318, 9.442, 8.208], [1.424, 1.166, 9.18], [2.849, 8.241, 9.18], [8.584, 7.029, 10.171], [10.014, 14.109, 10.176], [3.297, 4.667, 10.161], [4.768, 11.763, 10.153], [5.237, 2.337, 10.164], [6.682, 9.405, 10.151], [5.052, 0.183, 10.377], [6.463, 7.251, 10.361], [1.148, 4.908, 10.37], [2.612, 11.991, 10.361], [0.954, 2.759, 10.483], [2.389, 9.857, 10.472], [2.908, 0.383, 10.485], [4.323, 7.489, 10.479], [6.229, 5.114, 10.586], [7.688, 12.199, 10.572], [4.733, 3.91, 11.604], [6.192, 10.956, 11.569], [3.222, 2.651, 12.484], [4.671, 9.72, 12.422], [5.205, 0.379, 12.572], [6.574, 7.424, 12.521], [1.319, 5.005, 12.545], [2.865, 12.097, 12.526], [1.117, 2.844, 12.566], [2.584, 9.976, 12.606], [3.081, 0.549, 12.562], [4.434, 7.656, 12.658], [4.156, 5.604, 12.794], [5.751, 12.613, 12.861], [6.277, 3.038, 12.833], [7.736, 10.181, 12.831], [0.988, 0.725, 12.902], [2.289, 7.876, 12.803], [8.062, 6.64, 13.583], [9.547, 13.679, 13.636], [7.058, 3.509, 15.21], [4.206, -0.238, 15.105], [7.035, 8.833, 15.019], [4.722, 5.002, 15.138], [2.015, 1.581, 15.194], [9.413, 12.141, 15.142], [4.707, 10.554, 14.903], [2.324, 6.732, 15.205], [6.95, 6.151, 15.069], [4.548, 2.401, 14.863], [7.03, 11.405, 15.019], [4.669, 7.796, 14.926], [2.389, 4.111, 14.873], [6.638, 0.853, 15.103], [4.612, 13.096, 15.148], [9.547, 9.491, 15.08], [8.242, 5.172, 17.156], [5.62, 1.695, 17.185], [8.307, 10.491, 17.137], [5.832, 6.978, 17.155], [3.343, 3.376, 17.132], [0.724, -0.127, 17.204], [5.946, 12.236, 17.204], [3.488, 8.653, 17.144], [5.801, 4.337, 17.284], [3.21, 0.725, 17.243], [5.857, 9.619, 17.15], [3.483, 6.006, 17.235], [8.102, 2.506, 17.255], [8.364, 13.172, 17.224], [3.539, 11.307, 17.16], [8.25, 7.856, 17.152], [6.902, 3.391, 19.281], [4.386, -0.146, 19.281], [7.069, 8.697, 19.281], [4.552, 5.16, 19.281], [2.036, 1.622, 19.281], [9.585, 12.234, 19.281], [4.719, 10.466, 19.281], [2.202, 6.928, 19.281], [6.986, 6.044, 19.281], [4.469, 2.507, 19.281], [7.152, 11.35, 19.281], [4.636, 7.813, 19.281], [2.119, 4.275, 19.281], [6.819, 0.738, 19.281], [4.802, 13.119, 19.281], [9.502, 9.581, 19.281], [8.161, 5.16, 21.379], [5.644, 1.622, 21.379], [8.327, 10.466, 21.379], [5.81, 6.928, 21.379], [3.294, 3.391, 21.379], [0.778, -0.146, 21.379], [5.977, 12.234, 21.379], [3.46, 8.697, 21.379], [5.728, 4.275, 21.379], [3.211, 0.738, 21.379], [5.894, 9.581, 21.379], [3.377, 6.044, 21.379], [8.078, 2.507, 21.379], [8.41, 13.119, 21.379], [3.544, 11.35, 21.379], [8.244, 7.813, 21.379]]}, "notes_on_the_results": {"warnings": ["By PET-MAD's energies of known phases, these two would react, by 0.07 eV an atom. This is their contact before any new phase has grown."]}, "run_times": ["search of a film's placings with PET-MAD (136 atoms): 210 s on 16 vCPUs (AMD EPYC).", "r²SCAN+rVV10 relaxation of a slab, 5 runs (64 to 136 atoms): 61 to 435 s each on 16 vCPUs (AMD EPYC, Intel Xeon)."]}